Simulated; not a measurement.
{"material": "NbO on SiGe(001)", "family": "metallic compounds on silicon and germanium", "design": {"semiconductor": "SiGe", "face": "(001)", "contact": "NbO"}, "name": "NbO on SiGe(001)", "semiconductor": "SiGe", "semiconductor_face": "(001)", "contact": "NbO", "contact_structure": "relaxed from COD 1010410", "contact_space_group": "Pm-3m", "spin": "none, so any magnetic order is left out", "terminating_element": null, "segregated_element": null, "method": "Periodic cells of alternating semiconductor and contact, each with two interfaces and its own orientation of the contact, which takes the strain. The learned potential PET-MAD chose each cell's endings and arrangement. Our DFT code then relaxed all but the semiconductor's middle in r²SCAN (PAW, 480 eV). A barrier joins r²SCAN's Fermi level to the bulk's HSE06 band edges through the electrostatic potential in that middle, with spin–orbit coupling in the valence edge. It and the interface energy are means of the cell's two interfaces. The interface energy is against the bulk semiconductor and the strained contact, whose strain energy is the learned potential's, at the chemical potentials given, which are in the middle of any range that is left free, and against the pure element for any added atoms. That with no reservoir has each cell at the potentials that favour it least, of those that the two crystals allow. A relaxation has settled once its forces are under 0.12 eV/Å and the next step promises under 0.03 eV, or once they are under 0.35 eV/Å and two steps have gained under 0.03 eV.", "check_against_measurements": {"summary": "This method failed its comparison with measurements on such contacts. Against published barriers of 12 compound contacts on Si and Ge, half of them sputtered nitrides and most with one reading, it was 0.30 eV off (root mean square). The difference between two contacts was 0.36 eV off, which is worse than the 0.26 eV of predicting none, and had the right sign in only 7 of 18 pairs that differ by 0.2 eV or more. Three of the nitrides, including the worst miss, had an amorphous layer at the interface, which the calculation lacks, but it fails without them too. SiGe and interface energies are unchecked. So these values are this method's, and aren't known to be a real contact's.", "properties": {}}, "notes": ["with one cell, the barrier is that of the arrangement found, and another search could give a different one", "every interface is clean and at 0 K; the search lets the outer 3 to 4 Å of each crystal mix, which for a reactive metal can take up most or all of the contact, as that may be only 11 Å thick", "the search is short and can miss the lowest arrangement, and the barriers have no image lowering or band bending", "the k-mesh is shifted to leave out the zone's centre, so states at a band's very edge aren't sampled; a negative barrier means that the Fermi level lies in the band, and its size is rough", "VASP supplied the band edges' small steps from the k-mesh to the true extrema, and the spin–orbit shift", "SiGe is an ordered crystal, which stands for the alloy with equal parts"], "electron_barrier_eV": 0.7, "hole_barrier_eV": 0.34, "hse06_band_gap_eV": 1.03, "interface_energy_J_per_m2": 0.2, "interface_energy_with_no_reservoir_J_per_m2": 1.6, "values_are": "means over the cells", "cells_without_a_result": 0, "barrier_standard_error_eV": 0.14, "barrier_standard_error_is": "from the 0.14 eV by which such a contact's cells usually scatter", "chemical_potentials_against_the_elements_eV": {"Si": 0.01, "Ge": 0.01, "Nb": -2.22, "O": -2.22}, "cells": [{"contact_face": "(100)", "contact_strains_percent": [3.9, 3.9], "area_angstrom2": 76.9, "formula": "Ge45Nb38O44Si48", "electron_barrier_eV": 0.7, "hole_barrier_eV": 0.34, "interface_energy_J_per_m2": 0.2, "k_mesh": [4, 4, 1], "largest_force_eV_per_angstrom": 0.076, "relaxation_settled": true, "thickest_mixed_layer_angstrom": 0.0, "contact_atoms": 82, "contact_atoms_over_3.6_angstrom_from_the_semiconductors": 60, "structure_from_the_learned_potential": {"lattice_angstrom": [[3.921, 7.841, 0.0], [-7.841, 3.921, 0.0], [-1.967, -0.02, 40.216]], "species": ["O", "O", "O", "O", "Nb", "Nb", "Nb", "Nb", "Nb", "Nb", "Nb", "Nb", "Nb", "Nb", "O", "O", "O", "O", "O", "O", "O", "O", "Nb", "Si", "Si", "Si", "Si", "Ge", "Ge", "Ge", "Ge", "Ge", "Si", "Si", "Si", "Si", "Si", "Ge", "Ge", "Ge", "Ge", "Ge", "Si", "Si", "Si", "Si", "Si", "Ge", "Ge", "Ge", "Ge", "Ge", "Si", "Si", "Si", "Si", "Si", "Ge", "Ge", "Ge", "Ge", "Ge", "Si", "Si", "Si", "Si", "Si", "Ge", "Ge", "Ge", "Ge", "Ge", "Si", "Si", "Si", "Si", "Si", "Ge", "Ge", "Ge", "Ge", "Ge", "Si", "Si", "Si", "Si", "Si", "Ge", "Ge", "Ge", "Ge", "Ge", "Si", "Si", "Si", "Si", "Si", "Ge", "Ge", "Ge", "Ge", "Ge", "Si", "Si", "Si", "Si", "Si", "Ge", "Ge", "Ge", "Ge", "Ge", "Si", "Si", "Si", "Si", "Nb", "O", "O", "O", "O", "O", "O", "O", "O", "Nb", "Nb", "Nb", "Nb", "Nb", "Nb", "Nb", "Nb", "Nb", "Nb", "O", "O", "O", "O", "O", "O", "O", "O", "O", "O", "O", "O", "Nb", "Nb", "Nb", "Nb", "Nb", "Nb", "Nb", "Nb", "Nb", "Nb", "Nb", "Nb", "O", "O", "O", "O", "O", "O", "O", "O", "O", "O", "O", "O", "Nb", "Nb", "Nb", "Nb"], "cartesian_positions_angstrom": [[-2.948, 4.923, -15.265], [2.934, 6.853, -15.266], [0.947, 2.924, -15.259], [-0.959, 8.846, -15.264], [-0.886, 4.064, -15.237], [0.874, 7.71, -15.237], [0.116, 0.857, -15.204], [-4.042, 3.074, -15.202], [-2.833, 9.918, -15.215], [-5.021, 5.773, -15.209], [1.849, 4.98, -15.194], [-1.851, 6.791, -15.2], [-0.004, 5.886, -13.27], [-5.881, 3.932, -13.271], [-2.851, 9.735, -13.235], [-5.006, 5.939, -13.233], [-0.761, 3.92, -13.179], [0.747, 7.856, -13.179], [-2.008, 6.851, -13.18], [1.994, 4.926, -13.176], [-0.046, 0.616, -13.091], [-3.879, 3.316, -13.09], [-3.915, 7.863, -12.853], [3.332, 7.958, -11.554], [-3.333, 3.816, -11.552], [-0.943, 3.83, -11.52], [0.941, 7.941, -11.521], [-3.886, 6.071, -10.653], [-3.954, 9.632, -10.646], [-0.0, 5.889, -10.381], [0.069, 9.769, -10.224], [-0.067, 2.003, -10.226], [-2.046, 9.78, -9.125], [-5.793, 5.91, -9.128], [-2.028, 5.989, -9.078], [2.026, 5.785, -9.076], [-1.959, 1.966, -8.78], [-5.88, 3.924, -7.729], [-5.864, 7.799, -7.636], [-1.977, 7.89, -7.633], [1.972, 7.743, -7.593], [-1.971, 4.029, -7.595], [-0.008, 7.833, -6.242], [-3.952, 3.933, -6.257], [-3.922, 7.842, -6.236], [0.032, -0.01, -6.256], [0.008, 3.932, -6.243], [-3.921, 1.96, -4.852], [-3.921, 5.881, -4.852], [-3.921, 9.802, -4.852], [0.0, 1.96, -4.852], [0.0, 5.881, -4.852], [1.96, 5.881, -3.465], [-1.96, 1.96, -3.465], [-1.96, 5.881, -3.465], [-1.96, 9.802, -3.465], [-5.881, 5.881, -3.465], [1.96, 7.841, -2.079], [-1.96, 3.921, -2.079], [-1.96, 7.841, -2.079], [-5.881, 3.921, -2.079], [1.96, 3.921, -2.079], [-3.921, 7.841, -0.693], [0.0, 0.0, -0.693], [0.0, 3.921, -0.693], [0.0, 7.841, -0.693], [-3.921, 3.921, -0.693], [-3.921, 9.802, 0.693], [0.0, 1.96, 0.693], [0.0, 5.881, 0.693], [-3.921, 1.96, 0.693], [-3.921, 5.881, 0.693], [-1.96, 5.881, 2.079], [-1.96, 9.802, 2.079], [-5.881, 5.881, 2.079], [1.96, 5.881, 2.079], [-1.96, 1.96, 2.079], [-1.96, 7.841, 3.465], [-5.881, 3.921, 3.465], [1.96, 3.921, 3.465], [1.96, 7.841, 3.465], [-1.96, 3.921, 3.465], [0.0, 3.921, 4.852], [0.0, 7.841, 4.852], [-3.921, 3.921, 4.852], [-3.921, 7.841, 4.852], [0.0, 0.0, 4.852], [0.0, 5.871, 6.237], [-3.921, 1.96, 6.231], [-3.92, 5.888, 6.236], [-3.928, 9.802, 6.255], [0.008, 1.957, 6.255], [-1.961, 5.876, 7.621], [-1.973, 1.966, 7.628], [-1.949, 9.788, 7.63], [1.941, 5.845, 7.652], [-5.862, 5.907, 7.652], [1.855, 7.829, 8.982], [-5.774, 3.923, 8.986], [-2.006, 7.818, 9.022], [-1.915, 3.932, 9.024], [-5.879, 7.834, 9.124], [-3.923, 11.754, 10.167], [-0.103, 7.768, 10.464], [-3.816, 3.977, 10.471], [-3.893, 7.747, 10.517], [-0.026, 3.997, 10.516], [-3.883, 9.862, 11.613], [-0.037, 1.88, 11.617], [0.002, 9.789, 11.774], [-0.181, 5.908, 12.03], [-3.738, 5.836, 12.041], [-2.06, 10.733, 12.912], [-1.866, 1.011, 12.915], [2.066, 6.461, 12.935], [-5.99, 5.28, 12.942], [-1.952, 5.901, 14.24], [2.557, 5.915, 14.476], [-6.5, 5.828, 14.478], [-1.979, 10.54, 14.57], [-2.991, 3.924, 14.579], [-0.994, 7.759, 14.576], [-1.973, 1.193, 14.574], [-0.082, 4.795, 14.617], [-3.874, 6.951, 14.628], [1.945, 3.914, 14.659], [-3.93, 1.962, 14.67], [-3.033, 3.798, 16.593], [-0.923, 7.94, 16.608], [-4.048, 6.964, 16.603], [0.096, 4.773, 16.6], [2.794, 5.749, 16.593], [-6.752, 5.988, 16.592], [-1.838, 10.668, 16.636], [-2.112, 1.066, 16.638], [-2.981, 8.839, 16.662], [-0.977, 2.899, 16.656], [0.948, 6.849, 16.664], [-4.905, 4.886, 16.661], [-0.994, 7.818, 18.739], [-4.928, 9.806, 18.69], [-2.961, 3.92, 18.741], [-6.873, 5.853, 18.688], [1.948, 8.809, 18.726], [-1.985, 10.778, 18.725], [-0.034, 4.879, 18.731], [-3.924, 6.861, 18.735], [-0.017, 9.796, 18.676], [3.903, 7.831, 18.798], [-1.979, 5.869, 18.834], [1.942, 3.91, 18.661], [-1.0, 7.842, 20.814], [2.919, 5.877, 20.79], [-2.971, 3.899, 20.814], [0.952, 1.943, 20.789], [1.961, 8.8, 20.812], [-1.955, 10.758, 20.815], [0.01, 4.874, 20.805], [-3.917, 6.838, 20.806], [0.962, 6.851, 20.81], [-2.959, 8.812, 20.809], [-1.0, 2.93, 20.81], [-4.921, 4.89, 20.81], [-0.99, 7.835, 22.898], [-4.903, 9.772, 22.862], [-2.957, 3.899, 22.898], [-6.888, 5.883, 22.861], [1.931, 8.805, 22.913], [-1.958, 10.775, 22.913], [-0.002, 4.89, 22.88], [-3.948, 6.847, 22.88], [-0.014, 9.792, 22.82], [3.906, 7.831, 22.938], [-1.971, 5.869, 22.937], [1.945, 3.908, 22.775]]}, "structure_relaxed_in_r2scan": {"lattice_angstrom": [[3.921, 7.841, 0.0], [-7.841, 3.921, 0.0], [-1.963, 0.001, 40.019]], "species": ["O", "O", "O", "O", "Nb", "Nb", "Nb", "Nb", "Nb", "Nb", "Nb", "Nb", "Nb", "Nb", "O", "O", "O", "O", "O", "O", "O", "O", "Nb", "Si", "Si", "Si", "Si", "Ge", "Ge", "Ge", "Ge", "Ge", "Si", "Si", "Si", "Si", "Si", "Ge", "Ge", "Ge", "Ge", "Ge", "Si", "Si", "Si", "Si", "Si", "Ge", "Ge", "Ge", "Ge", "Ge", "Si", "Si", "Si", "Si", "Si", "Ge", "Ge", "Ge", "Ge", "Ge", "Si", "Si", "Si", "Si", "Si", "Ge", "Ge", "Ge", "Ge", "Ge", "Si", "Si", "Si", "Si", "Si", "Ge", "Ge", "Ge", "Ge", "Ge", "Si", "Si", "Si", "Si", "Si", "Ge", "Ge", "Ge", "Ge", "Ge", "Si", "Si", "Si", "Si", "Si", "Ge", "Ge", "Ge", "Ge", "Ge", "Si", "Si", "Si", "Si", "Si", "Ge", "Ge", "Ge", "Ge", "Ge", "Si", "Si", "Si", "Si", "Nb", "O", "O", "O", "O", "O", "O", "O", "O", "Nb", "Nb", "Nb", "Nb", "Nb", "Nb", "Nb", "Nb", "Nb", "Nb", "O", "O", "O", "O", "O", "O", "O", "O", "O", "O", "O", "O", "Nb", "Nb", "Nb", "Nb", "Nb", "Nb", "Nb", "Nb", "Nb", "Nb", "Nb", "Nb", "O", "O", "O", "O", "O", "O", "O", "O", "O", "O", "O", "O", "Nb", "Nb", "Nb", "Nb"], "cartesian_positions_angstrom": [[-2.935, 4.915, -15.192], [2.935, 6.848, -15.19], [0.942, 2.919, -15.19], [-0.943, 8.842, -15.192], [-0.903, 3.993, -15.182], [0.902, 7.77, -15.182], [0.053, 0.859, -15.126], [-3.971, 3.062, -15.126], [-2.845, 9.806, -15.123], [-4.999, 5.873, -15.122], [1.959, 4.94, -15.1], [-1.952, 6.821, -15.105], [-0.002, 5.884, -13.236], [-5.879, 3.921, -13.205], [-2.808, 9.766, -13.171], [-5.031, 5.912, -13.175], [-0.77, 3.927, -13.136], [0.772, 7.838, -13.136], [-1.968, 6.809, -13.13], [1.964, 4.958, -13.127], [-0.037, 0.595, -13.049], [-3.882, 3.323, -13.049], [-3.916, 7.852, -12.956], [3.34, 7.946, -11.498], [-3.339, 3.817, -11.499], [-0.95, 3.831, -11.475], [0.952, 7.932, -11.475], [-3.883, 6.079, -10.647], [-3.959, 9.606, -10.644], [-0.001, 5.882, -10.38], [0.055, 9.751, -10.212], [-0.055, 2.012, -10.212], [-2.062, 9.767, -9.103], [-5.779, 5.917, -9.104], [-2.026, 5.969, -9.058], [2.024, 5.792, -9.058], [-1.96, 1.96, -8.768], [-5.881, 3.921, -7.718], [-5.853, 7.807, -7.62], [-1.988, 7.875, -7.621], [1.966, 7.745, -7.58], [-1.966, 4.016, -7.58], [-0.017, 7.832, -6.237], [-3.95, 3.932, -6.25], [-3.921, 7.842, -6.22], [0.029, -0.011, -6.25], [0.017, 3.93, -6.237], [-3.921, 1.96, -4.852], [-3.921, 5.881, -4.852], [-3.921, 9.802, -4.852], [0.0, 1.96, -4.852], [0.0, 5.881, -4.852], [1.96, 5.881, -3.465], [-1.96, 1.96, -3.465], [-1.96, 5.881, -3.465], [-1.96, 9.802, -3.465], [-5.881, 5.881, -3.465], [1.96, 7.841, -2.079], [-1.96, 3.921, -2.079], [-1.96, 7.841, -2.079], [-5.881, 3.921, -2.079], [1.96, 3.921, -2.079], [-3.921, 7.841, -0.693], [0.0, 0.0, -0.693], [0.0, 3.921, -0.693], [0.0, 7.841, -0.693], [-3.921, 3.921, -0.693], [-3.921, 9.802, 0.693], [0.0, 1.96, 0.693], [0.0, 5.881, 0.693], [-3.921, 1.96, 0.693], [-3.921, 5.881, 0.693], [-1.96, 5.881, 2.079], [-1.96, 9.802, 2.079], [-5.881, 5.881, 2.079], [1.96, 5.881, 2.079], [-1.96, 1.96, 2.079], [-1.96, 7.841, 3.465], [-5.881, 3.921, 3.465], [1.96, 3.921, 3.465], [1.96, 7.841, 3.465], [-1.96, 3.921, 3.465], [0.0, 3.921, 4.852], [0.0, 7.841, 4.852], [-3.921, 3.921, 4.852], [-3.921, 7.841, 4.852], [0.0, 0.0, 4.852], [0.003, 5.87, 6.231], [-3.921, 1.96, 6.224], [-3.922, 5.892, 6.231], [-3.927, 9.804, 6.253], [0.007, 1.958, 6.253], [-1.96, 5.88, 7.603], [-1.975, 1.974, 7.619], [-1.946, 9.788, 7.62], [1.941, 5.854, 7.644], [-5.861, 5.909, 7.644], [1.862, 7.839, 8.971], [-5.783, 3.924, 8.972], [-1.994, 7.817, 9.002], [-1.926, 3.944, 9.003], [-5.88, 7.842, 9.108], [-3.921, 11.762, 10.158], [-0.092, 7.774, 10.444], [-3.827, 3.988, 10.446], [-3.882, 7.743, 10.487], [-0.037, 4.018, 10.487], [-3.87, 9.857, 11.598], [-0.05, 1.904, 11.599], [0.001, 9.801, 11.76], [-0.202, 5.912, 12.027], [-3.717, 5.851, 12.03], [-2.051, 10.756, 12.862], [-1.869, 1.004, 12.863], [2.061, 6.458, 12.885], [-5.981, 5.303, 12.886], [-1.952, 5.895, 14.338], [2.558, 5.916, 14.435], [-6.482, 5.846, 14.434], [-1.961, 10.576, 14.523], [-2.997, 3.915, 14.509], [-0.932, 7.828, 14.507], [-1.962, 1.178, 14.524], [-0.035, 4.776, 14.56], [-3.889, 6.989, 14.564], [1.958, 3.92, 14.591], [-3.92, 1.961, 14.61], [-2.974, 3.879, 16.478], [-0.954, 7.878, 16.485], [-3.95, 6.96, 16.513], [0.02, 4.801, 16.51], [2.815, 5.827, 16.522], [-6.742, 5.935, 16.521], [-1.884, 10.707, 16.567], [-2.042, 1.053, 16.568], [-2.964, 8.86, 16.58], [-0.961, 2.9, 16.578], [0.961, 6.871, 16.578], [-4.888, 4.89, 16.576], [-0.982, 7.83, 18.628], [-4.927, 9.808, 18.607], [-2.94, 3.931, 18.627], [-6.841, 5.873, 18.607], [1.951, 8.83, 18.64], [-1.966, 10.774, 18.638], [-0.014, 4.89, 18.642], [-3.918, 6.875, 18.643], [-0.007, 9.806, 18.614], [3.915, 7.842, 18.65], [-1.966, 5.881, 18.665], [1.956, 3.921, 18.565], [-0.997, 7.852, 20.688], [2.93, 5.902, 20.7], [-2.958, 3.92, 20.688], [0.958, 1.95, 20.699], [1.966, 8.824, 20.717], [-1.956, 10.774, 20.716], [0.003, 4.902, 20.703], [-3.914, 6.857, 20.705], [0.976, 6.871, 20.707], [-2.946, 8.829, 20.708], [-0.987, 2.938, 20.707], [-4.909, 4.897, 20.708], [-0.992, 7.838, 22.771], [-4.896, 9.791, 22.757], [-2.928, 3.922, 22.771], [-6.869, 5.891, 22.756], [1.946, 8.797, 22.802], [-1.959, 10.809, 22.8], [-0.0, 4.901, 22.77], [-3.933, 6.864, 22.771], [-0.005, 9.803, 22.767], [3.914, 7.843, 22.818], [-1.964, 5.881, 22.827], [1.953, 3.922, 22.76]]}}], "notes_on_the_results": {"notes": ["the search could add or remove atoms at the chemical potentials given, as if from a reservoir, and the interface energy includes what that gained; had the two crystals been their only source, with pure elements left over, the same cells would give 1.60 J/m², or less if those elements reacted in turn"]}, "run_times": ["structure search with the learned potential PET-MAD (175 atoms): 978 s on 16 vCPUs (AMD EPYC).", "r²SCAN relaxation in our DFT code (175 atoms): 576 s on 16 vCPUs (AMD EPYC).", "r²SCAN single point in our DFT code (175 atoms): 1,043 s on 16 vCPUs (AMD EPYC)."]}